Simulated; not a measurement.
{"formula": "Mg4In5Bi", "space_group": "Pmmm", "property": "orbital make-up of the electronic states", "method": {"name": "r²SCAN, with Löwdin's projections of the states", "program": "our DFT code", "known_error": "In our tests on 61 crystals, our DFT code and VASP agreed within 0.05 eV on a centre and 1 point on a share nine times in ten, but another choice of orbitals often changes a share by 10 to 60% of itself, and typically moves a centre by 0.1 eV, or by 0.3 for an early metal's d and 0.7 for a metal's p."}, "notes": ["Our DFT code projects the states on free atoms' orbitals, made orthogonal by Löwdin's method, and our own script averages over energy, so counts and shares are approximate.", "A shell's centre is the mean energy of the middle 80% of its filled states, over all its element's atoms, and its marks are the means around their 10% and 90% points. Its count includes its share of the bonds, so a formally empty shell has one too.", "Energies are from the Fermi level, and states are counted down to −17 eV. A shell may have gaps between its marks, so its centre is a mean and needn't be a level. Weight in a distant band can pull a mark far out, and the centre too.", "Densities of states are of both spins, and are converged to about 5%, except beside narrow peaks and in dips. Those at the Fermi level are averaged over about 0.1 eV, so beside a steep edge they take in its tail.", "The rest of the states lies in shells that aren't named, such as most elements' outer s, or in no orbital, as between the atoms. Most metals' empty p shells aren't projected on, so their neighbours' counts and shares take in part of that weight.", "These states are calculated without spin–orbit coupling, which would split Bi 6p and In 5p."], "structure": {"cell": {"a": 3.282, "b": 4.444, "c": 16.679}, "sites": [["Mg", "2q", 0, 0, 0.0955], ["Mg", "2q", 0, 0, 0.2877], ["In", "1f", 0.5, 0.5, 0], ["In", "2t", 0.5, 0.5, 0.1921], ["In", "2t", 0.5, 0.5, 0.3842], ["Bi", "1c", 0, 0, 0.5]], "relaxed_in": "r²SCAN", "starting_structure": "a calculated one from the Alexandria database"}, "values": {"filled_shells": {"In 5s": {"electrons_per_atom": 1.5, "centre_eV": -5.17, "lower_mark_eV": -8.1, "upper_mark_eV": -1.2}, "In 5p": {"electrons_per_atom": 2.5, "centre_eV": -3.06, "lower_mark_eV": -7.2, "upper_mark_eV": -0.6}, "Bi 6s": {"electrons_per_atom": 1.8, "centre_eV": -10.76, "lower_mark_eV": -12.6, "upper_mark_eV": -3.8}, "Bi 6p": {"electrons_per_atom": 3.0, "centre_eV": -3.24, "lower_mark_eV": -7.0, "upper_mark_eV": -0.7}}, "states_at_the_fermi_level_per_eV_per_atom": 0.4, "mean_states_per_eV_per_atom_in_ranges_from_the_fermi_level": {"−1.5 to 0 eV": 0.38, "−0.3 to 0 eV": 0.44, "0 to 0.3 eV": 0.42, "0 to 1.5 eV": 0.44}, "shares_at_the_fermi_level_percent": {"In 5p": 50, "In 5s": 14, "Bi 6p": 12, "Bi 6s": 1, "the rest": 23}, "states_at_the_fermi_level_per_eV_per_atom_of_its_element": {"In 5s": 0.11, "In 5p": 0.4, "Bi 6s": 0.044, "Bi 6p": 0.48}}, "ground_state": {"method": "r²SCAN", "program": "our DFT code", "energy_above_hull_meV_per_atom": 99, "magnetic_order": "none"}, "notes_on_the_results": {"notes": ["Within 1.5 eV of the Fermi level the density of states, per eV and atom and averaged over about 0.1 eV, is highest (0.50) at +1.30 eV. Within 1.5 eV of the Fermi level it is lowest (0.34) at −1.35 eV."]}, "run_times": {"this_property": ["Our DFT code, r²SCAN single point with density of states (10 atoms, 264 k-points, 1,200-point k-mesh for the density of states): 27 s on 16 vCPUs (AMD EPYC)."]}}